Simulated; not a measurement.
{"material": "amorphous Sb₁₆Ga₁₁Te₅₆.₂Se₁₆.₈", "family": "chalcogenide glasses", "design": {"Ge": 0, "As": 0, "Sb": 16, "Si": 0, "Ga": 11, "chalcogens": {"Te": 77, "Se": 23}}, "nominal_atomic_percent": {"Sb": 16, "Ga": 11, "Te": 56.21, "Se": 16.79}, "method": "One small cell of this glass, which a learned potential quenched from the melt. r²SCAN-D3 in the DFT code relaxed the atoms without spin, in a cell whose volume the potential had set, and HSE06 was run on the result. A gap lies between a cell's highest filled and lowest empty levels at Γ. The gap without tail states leaves about four orbitals per hundred atoms out of each band. The formation energy is from the elements' crystals, with no correction. The quench is many orders of magnitude faster than any real melt's, and the glass has no hydrogen or pores, so a deposited film may be denser or lighter. This composition may crystallise or unmix when it is really melted. In tests r²SCAN-D3 lowered the potential's resting cells by 20 to 75 meV/atom, so the potential's structures are approximate. No glass with Sb and without Ge was compared with measurements. In such selenides this potential has given Sb four Se at 2.72 Å, where measured Ge–Ga–Sb–Se glasses have three at 2.58 Å, so this network may be its artefact.", "check_against_measurements": "None of these values has been checked against measurements.", "atoms_in_the_cell": {"Ga": 9, "Sb": 13, "Se": 14, "Te": 46}, "shows_crystalline_order": false, "formation_energy_ev_per_atom": -0.123, "r2scan_gap_ev": 0.739, "r2scan_gap_without_tail_states_ev": 1.12, "hse06_gap_ev": 1.052, "hse06_gap_without_tail_states_ev": 1.458, "relaxation": {"converged": true, "steps": 33, "energy_change_ev": -3.838, "largest_force_left_ev_per_angstrom": 0.032}, "structure_from_the_learned_potential": {"cubic_cell_side_angstrom": 13.974, "positions_angstrom": {"Ga": [[13.075, 4.009, 3.37], [9.717, 8.701, 0.923], [10.815, 13.899, 4.784], [11.485, 10.347, 3.924], [0.072, 0.46, 5.163], [13.295, 7.786, 2.004], [7.546, 7.384, 12.072], [10.446, 2.544, 1.452], [7.233, 6.052, 1.494]], "Sb": [[2.36, 9.488, 7.474], [7.886, 12.198, 6.15], [7.282, 13.829, 2.049], [13.745, 9.724, 9.936], [1.851, 6.678, 4.473], [11.405, 12.762, 8.993], [1.669, 0.081, 11.429], [6.059, 10.329, 1.051], [9.113, 3.643, 11.285], [3.365, 13.055, 1.703], [2.782, 2.74, 4.879], [11.694, 6.073, 13.328], [3.834, 7.072, 0.679]], "Se": [[2.484, 9.086, 10.007], [12.113, 1.262, 6.235], [11.039, 11.694, 5.851], [10.99, 10.37, 9.801], [9.574, 6.437, 1.598], [12.029, 8.91, 0.202], [2.144, 1.469, 13.745], [8.215, 9.441, 13.165], [5.811, 7.82, 2.418], [13.695, 5.46, 1.438], [13.857, 8.721, 7.528], [4.544, 11.169, 3.094], [6.4, 5.643, 13.27], [10.731, 3.775, 3.458]], "Te": [[13.438, 6.419, 11.064], [5.543, 13.063, 13.767], [0.527, 12.331, 8.84], [9.861, 4.48, 6.97], [2.005, 0.793, 6.901], [10.763, 3.003, 9.082], [8.101, 6.338, 8.224], [7.029, 3.941, 3.032], [9.614, 12.493, 0.75], [6.675, 3.926, 9.744], [11.251, 13.967, 11.628], [0.88, 11.957, 4.74], [11.717, 3.14, 13.191], [5.119, 0.114, 8.467], [1.731, 5.725, 12.511], [4.807, 11.923, 10.234], [8.457, 13.451, 8.673], [13.527, 12.774, 12.8], [12.179, 7.913, 4.336], [8.327, 0.769, 4.935], [13.439, 11.397, 2.469], [6.297, 5.363, 5.408], [1.808, 8.822, 1.912], [5.135, 3.175, 6.647], [4.61, 1.117, 3.289], [5.958, 7.983, 10.002], [5.359, 1.845, 11.316], [7.896, 2.264, 0.619], [3.581, 7.028, 6.7], [0.459, 1.748, 2.896], [1.957, 10.703, 13.586], [7.13, 10.542, 9.596], [5.025, 12.459, 6.143], [9.429, 8.688, 7.12], [3.233, 4.947, 2.763], [3.437, 5.549, 10.36], [11.481, 0.115, 2.126], [4.154, 3.03, 13.652], [2.401, 3.267, 9.049], [4.361, 9.451, 12.804], [8.96, 10.361, 2.923], [9.856, 6.619, 10.999], [8.199, 0.771, 11.777], [0.23, 2.331, 10.48], [7.907, 8.342, 4.871], [0.178, 4.705, 5.685]]}}, "structure_relaxed_by_dft": {"cubic_cell_side_angstrom": 13.974, "positions_angstrom": {"Ga": [[13.006, 3.949, 3.673], [9.84, 8.772, 0.664], [10.873, 13.755, 4.797], [11.636, 10.255, 3.877], [0.177, 0.257, 5.357], [13.265, 7.648, 2.016], [7.698, 7.532, 11.87], [10.494, 2.58, 1.602], [7.311, 6.194, 1.303]], "Sb": [[2.095, 9.536, 7.563], [7.806, 11.705, 6.293], [7.279, 13.776, 1.916], [13.539, 9.919, 10.197], [1.186, 6.89, 5.492], [11.573, 12.727, 8.861], [2.026, 0.353, 11.631], [6.139, 10.446, 0.904], [9.042, 3.675, 11.265], [3.229, 12.962, 1.608], [2.617, 2.792, 5.085], [11.724, 6.063, 13.128], [3.817, 6.992, 0.772]], "Se": [[2.762, 9.519, 10.091], [12.149, 1.028, 6.402], [11.117, 11.549, 5.791], [10.971, 10.451, 10.001], [9.633, 6.562, 1.482], [12.242, 8.995, 0.208], [2.001, 1.535, 0.04], [8.424, 9.573, 12.857], [5.917, 7.943, 2.304], [13.959, 5.29, 1.828], [13.642, 8.641, 7.882], [4.483, 11.031, 2.864], [6.496, 5.841, 13.075], [10.638, 3.888, 3.586]], "Te": [[13.708, 6.437, 11.042], [5.295, 13.102, 13.582], [0.418, 12.338, 8.833], [10.118, 3.735, 6.779], [2.152, 0.85, 7.011], [11.034, 3.074, 9.366], [8.29, 5.727, 7.191], [6.671, 4.137, 2.814], [9.628, 12.627, 0.592], [6.763, 4.004, 9.511], [11.717, 0.204, 11.372], [1.024, 11.855, 4.76], [11.7, 3.207, 13.305], [5.392, 0.236, 7.995], [1.649, 5.498, 12.823], [4.094, 11.729, 9.689], [8.216, 0.308, 8.282], [13.755, 12.922, 12.71], [12.019, 7.758, 4.267], [8.338, 0.335, 4.846], [13.607, 11.249, 2.447], [5.251, 5.858, 4.682], [1.842, 8.717, 2.097], [4.996, 3.619, 6.379], [4.537, 1.085, 3.16], [6.272, 8.006, 9.69], [5.674, 1.881, 11.067], [8.024, 2.241, 0.737], [3.254, 6.931, 7.372], [0.23, 1.618, 3.064], [1.905, 10.311, 13.689], [6.784, 10.681, 9.43], [5.08, 12.459, 5.77], [9.507, 8.257, 7.042], [2.709, 5.591, 3.331], [3.788, 5.159, 11.134], [11.693, 0.213, 2.158], [4.09, 2.801, 0.921], [2.561, 3.537, 9.176], [4.318, 9.235, 12.897], [9.204, 10.545, 2.607], [9.909, 6.429, 10.879], [8.018, 0.407, 11.195], [0.459, 2.381, 10.486], [7.833, 8.993, 4.979], [0.056, 4.389, 6.109]]}}, "run_times": ["a learned potential's quench at 0.5 K/ps in LAMMPS, 4 melts to a run, 4 runs (399 to 400 atoms): 6,013 to 8,375 s each on 4 vCPUs (AMD EPYC).", "a learned potential's quench of 6 small cells in LAMMPS (80 atoms): 199 s on 4 vCPUs (AMD EPYC).", "r²SCAN-D3 relaxation, 6 runs (80 to 82 atoms): 185 to 886 s each on 16 vCPUs (AMD EPYC, Intel Xeon).", "r²SCAN-D3 single point, 6 runs (80 to 82 atoms): 13 to 18 s each on 16 vCPUs (AMD EPYC).", "HSE06 single point, 6 runs (80 to 82 atoms): 31 to 91 s each on 16 vCPUs (AMD EPYC, Intel Xeon)."]}